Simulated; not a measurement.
{"formula": "Co3Ir", "space_group": "Cmmm", "property": "magnetocrystalline anisotropy and orbital moments", "method": {"name": "r²SCAN with spin–orbit coupling, in the projected form, by second variation, summed by tetrahedra, without the spins' canting", "program": "dft", "known_error": "On 20 ferromagnetic metals in our tests, given their measured structures and orders, it had the measured easy direction for 16 and the anisotropy constant within a factor of two for 10, but another order can reverse its sign. r²SCAN has no unique form for spins that can tilt. On 60 random magnets with small cells, in the DFT code but with smearing, older PAW data and coarser k-meshes, the spin–orbit part in its multicollinear form, which we trust less, differed from the projected form's by a median of 21%, and had the other sign for 6."}, "notes": ["The anisotropy field is 2K/M, the magnetic hardness is √(K/μ₀M²), and the bound on the energy product is for a coercivity as large as that field.", "With so heavy an element, second variation can be a third off a self-consistent result.", "The anisotropy is for 0 K, and includes the dipolar energy. We haven't tested the orbital moments against measurements.", "An element's sites are numbered as they come in the structure.", "The remaining notes are on the crystal's structure and ground state.", "r²SCAN puts the magnetic metals Cr, Fe and Co too low in energy beside many of their compounds, so one that has been made can seem unstable, most of all where that element is among its competing phases.", "The magnetic orders were compared without spin–orbit coupling, which is strong on Ir, and can change which is lowest.", "r²SCAN can give a metal moments that are too large, or that the real one lacks, and can choose the wrong order."], "caution": "The crystal's structure or ground state is in some doubt; see the notes after the results.", "structure": {"cell": {"a": 5.147, "b": 7.13, "c": 2.63}, "sites": [["Co", "2a", 0, 0, 0], ["Co", "4f", 0.25, 0.25, 0.5], ["Ir", "2b", 0.5, 0, 0]], "relaxed_in": "r²SCAN", "starting_structure": "a calculated one from the Alexandria database"}, "values": {"anisotropy_constant_MJ_per_m3": 3.14, "anisotropy_energy_meV_per_magnetic_atom": 0.32, "easy_axis": "b", "hard_axis": "c", "direction_is_clear_of_the_k_point_error": true, "anisotropy_field_T": 4.9, "magnetic_hardness_parameter": 1.23, "bound_on_the_energy_product_kJ_per_m3": 517, "spin_magnetisation_T": 1.61, "orbital_moments_μB": {"spins along b": {"Co1": 0.09, "Co2": 0.088, "Ir": 0.108}, "spins along a": {"Co1": 0.085, "Co2": 0.087, "Ir": 0.099}}}, "ground_state": {"method": "r²SCAN", "program": "dft", "energy_above_hull_meV_per_atom": 39, "magnetic_order": "ferromagnetic"}, "notes_on_the_results": {"notes": ["Spin–orbit coupling is added to the collinear state by second variation. In r²SCAN the spin moments within atomic spheres are Co1 2.09, Co2 2.05, Ir 0.76 μB. The magnetic atoms are taken to be those of Co1 and Co2.", "The easiest direction is b. Spins along a cost 0.316 meV per magnetic atom more, and along c, the hardest, 1.112. The barrier between the first two is K = 3.14 MJ/m³, to within about 0.17 from the k-points and how they are summed.", "In meV per magnetic atom, the energy along a less that along b is made of +0.317 from spin–orbit coupling in second variation with smearing, −0.002 from removing the smearing and +0.000 from the dipolar fields between the atoms (without a sample's shape). Half the change in each element's spin–orbit energy is Co +0.021, Ir +0.281. That splits what two elements cause together equally between them, and would add up to the first part if second order were exact.", "Orbital moments are means over a site's atoms, projected on orthogonalised (Löwdin) atomic orbitals, in second variation, and positive where parallel to the atom's spin.", "The dipolar part is summed over the spin density of the run without spin–orbit coupling. It leaves out each atom's field on itself, taking an atom to be all the points that lie nearest to it.", "In its projected form, r²SCAN sees the spin density only along the direction that is being tested, so a tilt of the spins away from that direction has no exchange field. Symmetry lets the spins cant when they lie along some of these directions. The projected form leaves out the energy of that canting, which can exceed the whole anisotropy, and reverse its sign.", "The finest k-mesh has 27,000 points. The directions' energies are summed on it by tetrahedra, which have no smearing but converge more slowly with the k-mesh. The density, the spin and orbital moments and the elements' shares have a Gaussian smearing of 0.1 eV. The PAW data and the cutoff, of 627 eV, are the defaults of the DFT code.", "The remaining notes are on the crystal's structure and ground state.", "Another structure of this formula, one built by analogy with a form of Mn₃Ir, in space group P6_3/mmc, lies 23 meV per atom below the crystal."]}, "run_times": {"this_property": ["r²SCAN single point (4 atoms, 1,000 k-points, spin-polarised): 25 s on 4 vCPUs (Intel Xeon).", "NumPy and SciPy, dipolar sum over the spin density: 1 s on 4 vCPUs (Intel Xeon).", "r²SCAN single point with force-theorem magnetic anisotropy, continued from the converged state, 2 runs (4 atoms, 1,000 k-points, spin-polarised): 2.5 min (8,000-point k-mesh for the non-self-consistent bands) and 6.6 min (27,000-point k-mesh for the non-self-consistent bands) on 4 vCPUs (Intel Xeon).", "Together these used 38 vCPU-minutes."]}}